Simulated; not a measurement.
{"formula": "Ga2Te2S", "space_group": "Imm2", "property": "piezoelectric response", "method": {"name": "r²SCAN+rVV10, from the Berry phases and stresses of strained cells, the Born charges and the vibrations at Γ, at 0 K, with the response to a field in r²SCAN", "program": "dft", "known_error": "In our tests of r²SCAN on three crystals like wurtzite, d₃₃ was 2 to 20% from the measured one, and a soft crystal's coefficients, or those whose electrons' and atoms' parts largely cancel, can be much further off."}, "notes": ["The coefficients are the independent ones of one domain, in Voigt's notation, with x along a and y in the plane of a and b. e is for a held strain, and d for a free crystal. Both change sign in the inverted crystal.", "The values leave out spin–orbit coupling.", "The remaining notes are on the crystal's structure and ground state.", "The gap in r²SCAN+rVV10 is typically 20 to 30% too narrow, by our tests.", "With spin–orbit coupling a gap in r²SCAN+rVV10 is usually too narrow, so it needn't be nearer the real one than the gap without."], "caution": "Some of these results are doubtful; see the notes after them.", "structure": {"cell": {"a": 4.109, "b": 11.98, "c": 5.752}, "sites": [["Ga", "4d", 0, 0.1501, 0], ["Te", "4d", 0, 0.3463, 0.2066], ["S", "2a", 0, 0, 0.2287]], "relaxed_in": "r²SCAN+rVV10", "starting_structure": "a calculated one, made by putting other elements into a structure from the Materials Project or the Crystallography Open Database and relaxing it with the learned potential PET-OMat"}, "values": {"largest_longitudinal_e_C_per_m2": 0.28, "largest_longitudinal_d_pC_per_N": 6.3, "largest_shear_d_pC_per_N": 14.6, "size_of_hydrostatic_d_pC_per_N": 4.0, "largest_longitudinal_g_mV_m_per_N": 68.8, "largest_thickness_coupling_k2_percent": 1.2, "largest_shear_thickness_coupling_k2_percent": 4.8, "largest_clamped_film_e31f_C_per_m2": 0.2, "largest_harvesting_figure_GPa": 0.46, "e_C_per_m2": {"e15": 0.2, "e24": 0.32, "e31": 0.13, "e32": 0.02, "e33": 0.14}, "d_pC_per_N": {"d15": 8.5, "d24": 14.6, "d31": 0.9, "d32": -0.6, "d33": 3.7}, "elastic_constants_GPa": {"C11": 78.4, "C12": 5.6, "C13": 17.1, "C22": 97.5, "C23": 18.2, "C33": 35.6, "C44": 21.7, "C55": 23.0, "C66": 10.8}}, "ground_state": {"method": "r²SCAN+rVV10", "program": "dft", "energy_above_hull_meV_per_atom": 35, "magnetic_order": "none"}, "notes_on_the_results": {"notes": ["The longitudinal e is largest in size along (x, y, z) = (0.00, 0.76, 0.65), at +0.28 C/m². Of that, −0.44 comes from the electrons with the atoms held, and +0.72 from the atoms' shifts, to which the vibration at 372 cm⁻¹ (77% S and 23% Ga, by kinetic energy) gives +0.40.", "A plate's most nearly longitudinal thickness vibration has a coupling k² of up to 1.2%, with the plate's normal along (x, y, z) = (0.44, 0.49, 0.75). Along it, the static permittivity with the cell held is 10.7, and the stiffness against stretching is 53 GPa. A shear thickness vibration's k² is up to 4.8%, with the normal along b. Its motion is along (x, y, z) = (0.00, 0.00, 1.00), with an e of 0.32 C/m² in size and a stiffness at zero field of 21.7 GPa. The static permittivity along that normal is 10.3.", "In a film that its substrate holds in the plane, the transverse coefficient e₃₁,f, which is the charge on its faces for a stretch in the plane, is up to 0.20 C/m² in size, with the film's normal along (x, y, z) = (0.00, 0.67, 0.74). With that normal, e₃₁,f is −0.20 C/m² for a stretch along (x, y, z) = (0.00, 0.74, −0.67), against 0.00 for one across that. Of the −0.20, +0.33 comes from the electrons with the atoms held, and −0.53 from the atoms' shifts, to which the vibration at 372 cm⁻¹ (77% S and 23% Ga, by kinetic energy) gives −0.45. The harvesting figure e₃₁,f²/ε is up to 0.46 GPa, with the normal along (x, y, z) = (0.00, 0.67, 0.75), where the film's relative permittivity is 10.1.", "In size, the largest longitudinal d is 6.3 pC/N, along (x, y, z) = (0.00, 0.74, 0.67). The largest voltage coefficient g of a plate with electrodes on its faces, which is d over the free crystal's permittivity, both along its normal, is 68.8 mV m/N, along (x, y, z) = (0.00, 0.72, 0.69). The largest shear coefficient of any cut is 14.6 pC/N in size, with the field along b, and the shear in a plane that contains the field. The hydrostatic coefficient, which is the polarisation that an equal pressure on all sides gives, is 4.0 pC/N in size. For a field along the polar axis, in whichever sense gives the larger result, the least of the three principal strain coefficients is −0.6 pC/N. That is no further from zero than its error of 0.8 pC/N, so its sign isn't settled."]}, "run_times": {"this_property": ["r²SCAN+rVV10 finite-difference Γ-point phonons with their ground state (5 atoms, 120 k-points): 18 s on 16 vCPUs (AMD EPYC).", "r²SCAN DFPT permittivity and Born charges with their ground state (5 atoms, 120 k-points, 360-point k-mesh for the density and further k-points of its own for the field's response): 2.0 min on 4 vCPUs (Intel Xeon).", "r²SCAN+rVV10 single point with Berry-phase polarisation, 7 runs (5 atoms, 8×8×8 k-mesh): 27 to 43 s each on 4 vCPUs (Intel Xeon), summing to 4.5 min.", "Together these used 30 vCPU-minutes."]}}